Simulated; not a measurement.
{"formula": "CsAl(NH2)4", "space_group": "P4/n", "property": "band gap under pressure", "method": {"name": "r²SCAN+rVV10, from cells of slightly less and more volume with the shape and atoms relaxed, at 0 K", "program": "dft", "known_error": "In our tests of r²SCAN on nine mostly stiff crystals without moments, the gap's dE/d ln V was on average 1.0 eV from the measured one and its dE/dP 7 meV per GPa, though a soft crystal's error per GPa can be many times that."}, "notes": ["The remaining notes are on the crystal's structure and ground state.", "The gap in r²SCAN+rVV10 is typically 20 to 30% too narrow, by our tests."], "values": {"gap_slope_with_pressure_meV_per_GPa": 244, "gap_slope_with_log_volume_eV": -4.75, "least_direct_gap_slope_with_log_volume_eV": -4.95, "hydrostatic_bulk_modulus_GPa": 19.5}, "structure": {"origin_choice": 2, "cell": {"a": 7.392, "c": 5.208}, "sites": [["Cs", "2c", 0.25, 0.25, 0.2486], ["Al", "2a", 0.25, 0.75, 0], ["N", "8g", 0.0763, 0.6696, 0.2284], ["H", "8g", 0.0341, 0.4101, 0.7958], ["H", "8g", 0.0702, 0.7279, 0.4043]], "relaxed_in": "r²SCAN+rVV10", "starting_structure": "a calculated one from the Materials Project"}, "ground_state": {"method": "r²SCAN+rVV10", "program": "dft", "energy_above_hull_meV_per_atom": 0, "band_gap_eV": 3.99, "magnetic_order": "none"}, "notes_on_the_results": {"notes": ["With 2% less and more volume (steps of 0.02 in ln V), and the shape and atoms relaxed, the pressure changes by +0.42 and −0.36 GPa, which is a bulk modulus of 19.5 GPa. Each 1% of volume changes a by 0.30% and c by 0.40%.", "The r²SCAN+rVV10 gap changes by +95 meV when squeezed and by −95 meV when stretched, so dE/d ln V is −4.75 eV and dE/dP is 244.3 meV per GPa.", "The least direct gap changes by +100 meV when squeezed and by −98 meV when stretched, so its dE/d ln V is −4.95 eV and its dE/dP is 254.4 meV per GPa."]}, "run_times": {"this_property": ["r²SCAN+rVV10 relaxation in a fixed cell, 5 runs (28 atoms, 128 k-points): from 7 s (1 step) to 16 s (6 steps) on 16 vCPUs (AMD EPYC), summing to 60 s.", "r²SCAN+rVV10 single point with band energies, 3 runs (28 atoms, 45 k-points, bands at 35 k-points): 5 to 9 s each on 16 vCPUs (AMD EPYC), summing to 21 s.", "Together these used 22 vCPU-minutes."]}}